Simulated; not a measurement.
{"property": "XPS core-level shifts at a defect", "host": "wurtzite ZnO", "formula": "ZnO", "space_group": "P6_3mc", "defect": "a vacancy of O next to an interstitial H", "symbol": "v_O–H_i(+1)", "charge": 1, "series": ["Core-level shifts of the host's atoms around an interstitial guest next to a vacancy of O in wurtzite ZnO"], "method": "Every value is calculated by DFT, and not measured, in the plane-wave PAW program VASP 6.6.1. The cell has 140 sites, on a lattice from r²SCAN in our DFT code, with one mean-value k-point, a cutoff of 410 eV, a finer grid for the density than usual and the PAW files H, O and Zn. The start is the lowest state of this charge in an earlier search of many sites, shapes and spins, in r²SCAN and HSE06. Its relaxation is in the meta-GGA r²SCAN, as a closed shell. That state's bonds, charges and core levels are used to choose at most three atoms, within 5.5 Å of the defect. On that structure, r²SCAN, the screened hybrid HSE06 and the GGA PBEsol give each one's binding energy as the difference of two total energies (ΔSCF), without and with a whole core hole. Its electron leaves the cell, the valence electrons relax, and the atoms and the other core electrons are held. The hole has no spin, and there is no spin–orbit coupling. Such an energy holds a constant of the PAW file, so only its shift is given, from a reference in the same supercell. Our own code aligns each cell with the perfect one by its far atoms' core levels, and takes out the potential of a charged defect's images, as Kumagai and Oba's point charges (Phys. Rev. B 89, 195205) in the crystal's calculated static permittivity. Bader charges are from critic2, with the smooth valence density summed in the whole density's basins, so they can differ from all-electron ones. The warm-ups start from neutral atoms' density, which in a charged cell draws a harmless warning from VASP's mixer (BRMIX).", "definitions": "A positive shift is to a higher binding energy. It's that between two peaks of one sample, with one Fermi level, in the limit of few defects. A defect that moves the Fermi level also moves all the peaks together, which isn't counted. A charged defect's own potential is counted, with no screening by free carriers or by a nearby defect of the other sign. The initial-state part is from the Kohn–Sham core level in the ground state, and the screening part is the rest, which is negative where the electrons screen the hole better than at the reference. The final state is the one that an SCF with a closed shell reached, and there are no satellites, widths or intensities. Few atoms lie beside a dilute defect, so a shift doesn't show that its peak could be seen. A small v is a vacancy.", "lab_check": "This method missed its lab check, whose mark was a mean miss of 25%. On 36 shifts of a host's atom with one or two known bonds changed, r²SCAN's mean miss was 0.63 eV, or 56% of the measured shifts' mean size (59% in HSE06 and 52% in PBEsol). Of the 34 that were measured at 0.3 eV or more, it gave 33 the right sign and 1 almost no shift, but it gave the smaller shift of Si–H in silicon the wrong sign. All are lines of O, C, Si, Ge or As, so no metal's line was checked, and none was measured at a lone defect in a bulk crystal. They are of the same bond at a surface, at an interface or in a film, where its strain, screening and charge differ. Our shift was too large in 13 of the 14 where our defect was charged (mostly O–H), and too small in 15 of the 22 where it was neutral. On 6 shifts between two forms of a guest, mostly in heavily doped or implanted samples, r²SCAN's mean miss was 2.55 eV (89%), with every sign right. Most of that miss is from two shifts in SiO₂ between forms of opposite charge, which it made about 2.5 times too large.", "known_error": "In our tests in r²SCAN, a cell about twice as large moved 35 shifts at 16 charged defects by a mean 0.02 eV (1.5% of their mean size) and at most 0.08, and 12 shifts at 6 neutral ones by a mean 0.04 eV (6%) and at most 0.15, at a deep defect in silicon. A cutoff of 600 eV with harder PAW files for the light elements moved 20 shifts by a mean 0.01 eV (0.7%). Like atoms' core levels in the perfect cells differ by up to 0.04 eV, and mostly by under 0.01, so a shift of under 0.1 eV means little. Searching 61 defects again, with three times the random moves, found a lower state at 7 of their 183 stable charges (4%).", "notes": ["The H fills the vacancy, so this is simply H on that site.", "H has no core level."], "lines": [{"line": "Zn 2p", "atom": "Zn5", "which": "the Zn whose bonds the defect changes most, or one of several such, which is on or near a site of its own, 2.3 Å from the nearest part of the defect", "neighbours_in_r²SCAN": "3 O at 1.91 Å", "Bader_charge_in_r²SCAN_e": 1.22, "against": "the line of Zn in the perfect crystal", "shift_eV": {"r²SCAN": 1.17, "HSE06": 1.23, "PBEsol": 1.09}, "agreement_between_methods": "The three methods agree on the sign. They span 0.14 eV, or 12% of their mean size.", "parts_in_r²SCAN_eV": {"initial_state": 1.35, "screening": -0.18}, "alignment_and_images_included_in_r²SCAN_eV": 0.33, "reference_sites_in_r²SCAN": [{"neighbours": "4 O at 1.97 to 1.98 Å", "Bader_charge_e": 1.27}]}, {"line": "O 1s", "atom": "O17", "which": "of the O at and around the defect, the one with the largest initial-state shift, which is on or near a site of its own, 3.2 Å from the nearest part of the defect", "neighbours_in_r²SCAN": "4 Zn at 1.91 to 2.02 Å", "Bader_charge_in_r²SCAN_e": -1.27, "against": "the line of O in the perfect crystal", "shift_eV": {"r²SCAN": 0.58, "HSE06": 0.61, "PBEsol": 0.56}, "agreement_between_methods": "The three methods agree on the sign. They span 0.05 eV, or 9% of their mean size.", "parts_in_r²SCAN_eV": {"initial_state": 0.61, "screening": -0.03}, "alignment_and_images_included_in_r²SCAN_eV": 0.32, "reference_sites_in_r²SCAN": [{"neighbours": "4 Zn at 1.97 to 1.98 Å", "Bader_charge_e": -1.27}]}], "structure_in_r²SCAN": {"shape": "One H lies on a 4-fold site of O, with 3 Zn at 1.92 to 1.93 Å.", "largest_force_eV_per_Å": 0.02, "triplet_above_the_closed_shell_at_this_structure_and_k_point_eV": 2.09, "nearest_and_most_shifted_atoms": {"columns": "atom, x, y and z (Å from the defect's middle), Bader charge (e), and initial-state shift (eV; O 1s and Zn 2p) from its own site in the perfect crystal, or for one of the defect's own atoms from its reference", "rows": ["H1 0.000 0.000 0.088 -0.48 –", "Zn2 0.000 -1.858 0.551 +1.20 +1.31", "Zn3 -1.612 0.933 0.559 +1.20 +1.31", "Zn4 1.616 0.933 0.561 +1.20 +1.31", "Zn5 0.001 0.001 -2.400 +1.22 +1.35", "O6 -0.001 -1.846 2.503 -1.27 +0.46", "O7 -1.598 0.924 2.508 -1.27 +0.48", "O8 1.600 0.927 2.509 -1.27 +0.47", "Zn9 0.001 0.000 3.196 +1.27 +0.38", "O10 1.596 -2.758 -0.094 -1.27 +0.49", "O11 1.591 2.762 -0.093 -1.27 +0.49", "O12 -1.596 -2.759 -0.094 -1.27 +0.49", "O13 -3.187 0.000 -0.089 -1.27 +0.49", "O14 3.188 -0.001 -0.091 -1.27 +0.50", "O15 -1.591 2.763 -0.092 -1.27 +0.49", "O16 0.001 -1.884 -2.691 -1.27 +0.59", "O17 1.632 0.943 -2.692 -1.27 +0.61", "O18 -1.631 0.942 -2.694 -1.27 +0.59"]}, "primitive_cell_Å": ["3.2354 0.0000 0.0000", "-1.6177 2.8020 0.0000", "0.0000 0.0000 5.2115"], "supercell_matrix": [[2, 4, -1], [1, -3, -1], [-4, -3, -1]], "nearest_image_Å": 12.4}, "run_times": ["r²SCAN relaxation in VASP, with core levels and a triplet's single point (140 atoms): 676 s on 16 vCPUs (AMD EPYC).", "r²SCAN relaxation of the perfect cell in VASP, with core levels (140 atoms): 606 s on 16 vCPUs (AMD EPYC).", "r²SCAN single point in VASP, and its Bader charges in critic2, 2 runs (140 atoms): 433 to 525 s each on 16 vCPUs (AMD EPYC, Intel Xeon).", "r²SCAN single points without a core hole and with each, in VASP, from a semilocal warm-up, 3 runs (140 atoms): 648 to 1,009 s each on 16 vCPUs (AMD EPYC).", "HSE06 single point without a core hole, in VASP, from a semilocal warm-up, 2 runs (140 atoms): 999 to 1,949 s each on 16 vCPUs (AMD EPYC, Intel Xeon).", "HSE06 single point with a core hole, in VASP, from a semilocal warm-up, 4 runs (140 atoms): 1,057 to 1,996 s each on 16 vCPUs (AMD EPYC, Intel Xeon).", "PBEsol single points without a core hole and with each, in VASP, from a semilocal warm-up, 3 runs (140 atoms): 478 to 560 s each on 16 vCPUs (AMD EPYC).", "PBEsol single point without a core hole, in VASP, from a semilocal warm-up (140 atoms): 241 s on 16 vCPUs (AMD EPYC)."]}